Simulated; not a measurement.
{"formula": "BaInAl", "space_group": "C2/m", "property": "Bader charges", "method": {"name": "r²SCAN, with Bader's analysis of the density", "program": "our DFT code", "known_error": "In our tests on over 100 crystals, our DFT code's and VASP's mean charges of an element differed by 0.01 e in the median, and by about 0.3 e at most, in perchlorates, where our DFT code's match a calculation with all the electrons."}, "notes": ["A Bader charge is not an oxidation state: in a salt it's usually smaller, and in an alloy it also counts how the atoms share the space.", "Our own script averages the atoms' charges, and gives any maximum of the density on a bond between two like atoms of a non-metal or metalloid to those atoms.", "Electrons between the atoms, as in an electride, count as an atom's unless the density has a maximum there."], "structure": {"cell": {"a": 11.757, "b": 5.106, "c": 8.259, "beta": 133.55}, "sites": [["Ba", "4i", 0.2484, 0, 0.1923], ["In", "4i", 0.4224, 0, 0.7551], ["Al", "4i", 0.0697, 0, 0.4183]], "relaxed_in": "r²SCAN", "starting_structure": "a calculated one from the Alexandria database"}, "values": {"mean_charges_e": {"Ba": 1.13, "In": -0.85, "Al": -0.28}, "mean_basin_volumes_Å3": {"Ba": 29.2, "In": 34.0, "Al": 26.6}}, "ground_state": {"method": "r²SCAN", "program": "our DFT code", "energy_above_hull_meV_per_atom": 10, "magnetic_order": "none"}, "run_times": {"this_property": ["Our DFT code, r²SCAN single point with Bader charges (6 atoms, 500 k-points): 19 s on 4 vCPUs (AMD EPYC)."]}}